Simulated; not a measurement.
{"material": "Rh(111) on NaTaO₃(010) (orthorhombic perovskite structure)", "family": "metal films on oxides and halides", "design": {"metal": "Rh(111)", "substrate": "NaTaO3(010)"}, "interface": "Rh(111) on NaTaO₃(010) (orthorhombic perovskite structure)", "metal_structure": "fcc", "model": "A clean film on a clean face, at 0 K. It is strained to a common cell with at least six of its atoms to a layer, and never to a smaller one or a multiple of that, even where the two lattices match, so it usually meets the face at many different sites. The work of adhesion is the work to part them, or twice the metal's surface energy if that is less. The contact angle follows from it by the Young–Dupré equation.", "method": "r²SCAN+rVV10 with PAW at 450 eV, in the DFT code. The learned potential PET-MAD searched for the face's reconstruction and the film's placing, and DFT relaxed the lowest that it found, with the ceramic's lower half held and the film's outer layers rigid. There is no dipole correction. The ceramic's surface energy is that of the lowest reconstruction that PET-MAD found in short searches of the face's smallest cell and of larger ones, by r²SCAN+rVV10, with its own PAW datasets and a smooth cutoff centred on 540 eV. It was relaxed on the slab's top, and the underside's share was taken off, so that the value is for a slab with it on both faces. A longer search might lower it. Each material's crystal, the ceramic's surface energy, the metal's and an insulator's band edges were calculated once beforehand, and aren't among this design's timed runs. The crystals and edges are from the DFT code, and a surface energy whose method isn't given above is from the DFT code.", "check_against_measurements": {"summary": "The work of adhesion was compared with published wetting, mostly read at second hand (Harding 1970, Ogino 1973, Li 1992, Gladkikh 2015, and others). Nearly all is of liquid drops, whose works were divided by 0.78, the median ratio of the liquids' measured tensions to the calculated surface energies. On 46 pairs, changes were 0.73 J/m² off, against 0.84 for predicting none, but changes of substrate alone were no better than predicting none, and Fe, Co and Ni on silica came out about 1 J/m² too low. So the least change is supported only for a change of metal. A single contact angle, fitted to all pairs, does better, at 0.60. Pairs that reacted in the laboratory were left out, though some are allowed here, such as Ti on MgO. The angle was not scored, and the height and the barrier are unchecked. Three pairs that were found later, on Y₂O₃ and BaTiO₃, were missed by 0.4 to 0.6 J/m², and leave those figures nearly as they are. Only 16 of the listed crystals were compared, so the rest are unchecked, as are films of Sb, Bi and compounds.", "properties": {"work of adhesion": {"bar": "missed, with an error in a change of 0.73 J/m² where at most 0.45 was allowed, and 73% of signs right where 80% were needed", "least_change_taken_as_resolved": "0.8 J/m²"}}, "failed": {"a work of adhesion's change between two substrates": "an error in a change of 0.68 J/m², against a bar of 0.45 and 0.60 for predicting no change"}}, "warnings": ["This face is polar, so half of its outermost plane was moved to the slab's other side. A real one may be compensated otherwise.", "There is no Hubbard U, and no spin unless the metal is a magnet, so electrons that pass to the oxide's cations are poorly described."], "caution": "Some of these results are doubtful; see the notes after them.", "work_of_adhesion_J_per_m2": null, "work_to_part_J_per_m2": null, "work_to_part_before_sides_relax_J_per_m2": null, "work_to_part_by_PET_MAD_J_per_m2": null, "given_back_as_sides_relax_J_per_m2": null, "contact_angle_degrees": null, "metal_surface_energy_J_per_m2": 2.67, "ceramic_surface_energy_mean_of_both_faces_J_per_m2": 1.21, "first_layer_above_highest_ceramic_atom_angstrom": 2.21, "first_layer_to_nearest_ceramic_atom": {"Rh–Ta": {"least_angstrom": 3.62, "mean_angstrom": 4.21, "film_atoms": 14, "film_atoms_near_the_least": 5, "near_means_within_angstrom": 0.35}, "Rh–O": {"least_angstrom": 2.17, "mean_angstrom": 3.0, "film_atoms": 14, "film_atoms_near_the_least": 4, "near_means_within_angstrom": 0.35}, "Rh–Na": {"least_angstrom": 2.69, "mean_angstrom": 3.18, "film_atoms": 14, "film_atoms_near_the_least": 4, "near_means_within_angstrom": 0.35}}, "in_the_top_angstrom_of_a_cell_of_the_bare_face": "1 Na and 2 O, for the reconstruction under the film", "area_angstrom2": 89.7, "film_principal_strains": [0.0583, -0.0254], "angle_as_laid_between_film_shortest_in_plane_bond_and_face_shortest_repeat_degrees": 0.0, "k_mesh": [5, 2, 1], "electron_barrier_with_HSE06_edges_eV": null, "ceramic_HSE06_gap_on_its_mesh_eV": 4.28, "barrier_range_over_the_middle_atoms_eV": null, "barrier_definition": "The bulk's HSE06 conduction edge, lined up on the electrostatic potential at the slab's middle atoms, less the slab's r²SCAN+rVV10 Fermi level. The range is the span of those atoms' line-ups. That span is between single sites of a thin, relaxed slab, and isn't the mean's error. In 173 test designs the innermost atoms alone moved the mean by at most about 0.25 eV.", "bulk_HSE06_and_r2SCAN_edges_seconds_on_16_CPUs": 293, "crystals": ["NaTaO₃ is indexed in Pnma, with a = 5.504 Å, b = 7.742 Å, c = 5.435 Å, as DFT relaxed it. It started from the Crystallography Open Database's entry 2310716, which PET-MAD relaxed first."], "structure_relaxed_by_PET_MAD": {"cell_angstrom": [[5.435, 0.0, 0.0], [0.0, 16.511, 0.0], [0.0, 0.0, 35.196]], "elements": ["Ta", "Ta", "Ta", "O", "O", "O", "O", "O", "O", "Na", "Na", "Na", "Na", "Na", "Na", "O", "O", "O", "O", "O", "O", "O", "O", "O", "O", "O", "O", "Ta", "Ta", "Ta", "Ta", "Ta", "Ta", "O", "O", "O", "O", "O", "O", "Na", "Na", "Na", "Na", "Na", "Na", "O", "O", "O", "O", "O", "O", "O", "O", "O", "O", "O", "O", "Ta", "Ta", "Ta", "Ta", "Ta", "Ta", "O", "O", "O", "O", "O", "O", "Na", "Na", "Na", "Na", "Na", "Na", "O", "O", "O", "O", "O", "O", "O", "O", "O", "O", "O", "O", "Ta", "Ta", "Ta", "Ta", "Ta", "Ta", "O", "O", "O", "O", "O", "O", "Na", "Na", "Na", "Na", "Na", "Na", "O", "O", "O", "O", "O", "O", "O", "O", "O", "O", "O", "O", "Ta", "Ta", "Ta", "Rh", "Rh", "Rh", "Rh", "Rh", "Rh", "Rh", "Rh", "Rh", "Rh", "Rh", "Rh", "Rh", "Rh", "Rh", "Rh", "Rh", "Rh", "Rh", "Rh", "Rh", "Rh", "Rh", "Rh", "Rh", "Rh", "Rh", "Rh", "Rh", "Rh", "Rh", "Rh", "Rh", "Rh", "Rh", "Rh", "Rh", "Rh", "Rh", "Rh", "Rh", "Rh", "Rh", "Rh", "Rh", "Rh", "Rh", "Rh", "Rh", "Rh", "Rh", "Rh", "Rh", "Rh", "Rh", "Rh"], "positions_angstrom": [[1.242, 15.036, 6.962], [1.242, 4.029, 6.962], [1.242, 9.533, 6.962], [2.192, 16.16, 5.887], [2.192, 5.152, 5.887], [2.192, 10.656, 5.887], [0.294, 2.871, 5.948], [0.294, 8.375, 5.948], [0.294, 13.879, 5.948], [3.816, 6.709, 6.636], [3.816, 12.213, 6.636], [3.816, 1.205, 6.636], [3.951, 3.98, 5.5], [3.951, 9.484, 5.5], [3.951, 14.988, 5.5], [5.234, 16.283, 7.498], [5.234, 5.275, 7.498], [5.234, 10.779, 7.498], [2.85, 2.97, 7.484], [2.85, 8.474, 7.484], [2.85, 13.977, 7.484], [1.143, 3.884, 9.1], [1.143, 9.388, 9.1], [1.143, 14.891, 9.1], [1.625, 1.133, 9.268], [1.625, 6.637, 9.268], [1.625, 12.141, 9.268], [0.058, 0.085, 9.435], [0.058, 5.589, 9.435], [0.058, 11.093, 9.435], [2.795, 2.81, 9.454], [2.795, 8.314, 9.454], [2.795, 13.818, 9.454], [4.304, 1.579, 9.598], [4.304, 7.083, 9.598], [4.304, 12.587, 9.598], [3.91, 4.309, 9.819], [3.91, 9.813, 9.819], [3.91, 15.317, 9.819], [2.743, 0.162, 11.366], [2.743, 5.666, 11.366], [2.743, 11.17, 11.366], [5.417, 2.945, 11.358], [5.417, 8.448, 11.358], [5.417, 13.952, 11.358], [0.402, 5.394, 11.372], [0.402, 10.897, 11.372], [0.402, 16.401, 11.372], [2.32, 2.685, 11.369], [2.32, 8.188, 11.369], [2.32, 13.692, 11.369], [3.858, 4.342, 13.015], [3.858, 9.846, 13.015], [3.858, 15.35, 13.015], [4.294, 1.59, 13.015], [4.294, 7.094, 13.015], [4.294, 12.598, 13.015], [2.717, 2.752, 13.304], [2.717, 8.256, 13.304], [2.717, 13.76, 13.304], [0.0, 0.0, 13.304], [0.0, 5.504, 13.304], [0.0, 11.008, 13.304], [1.565, 1.176, 13.633], [1.57, 6.679, 13.631], [1.57, 12.179, 13.627], [1.153, 3.925, 13.609], [1.148, 9.426, 13.608], [1.152, 14.93, 13.592], [2.685, 5.345, 15.248], [2.688, 10.862, 15.254], [2.682, 16.344, 15.245], [0.001, 2.667, 15.258], [0.0, 8.156, 15.242], [-0.009, 13.686, 15.228], [5.043, 0.018, 15.271], [5.038, 5.55, 15.267], [5.047, 11.07, 15.265], [3.126, 2.846, 15.254], [3.124, 8.386, 15.267], [3.114, 13.864, 15.27], [1.221, 3.962, 16.881], [1.152, 9.442, 16.891], [1.189, 14.943, 16.838], [1.615, 1.139, 17.003], [1.607, 6.671, 16.964], [1.622, 12.155, 17.04], [0.005, 16.564, 17.195], [0.007, 5.588, 17.191], [0.0, 11.095, 17.172], [2.667, 2.73, 17.145], [2.658, 8.261, 17.165], [2.668, 13.762, 17.184], [4.355, 1.61, 17.379], [4.326, 7.131, 17.395], [4.351, 12.664, 17.39], [3.946, 4.28, 17.525], [3.814, 9.932, 17.515], [3.874, 15.366, 17.584], [1.35, 15.099, 20.824], [1.465, 4.405, 20.674], [1.227, 9.282, 20.664], [1.569, 1.262, 20.281], [-1.35, 6.873, 20.322], [1.093, 12.456, 20.285], [0.113, 5.303, 19.151], [0.1, 10.798, 19.155], [0.203, 16.19, 19.164], [2.624, 2.866, 19.139], [2.637, 8.423, 19.15], [2.525, 13.993, 19.174], [3.582, 4.798, 21.008], [2.77, 11.092, 20.436], [3.218, 16.3, 20.826], [5.37, 2.668, 20.369], [4.546, 8.937, 21.035], [4.897, 13.961, 20.83], [4.26, 3.826, 19.592], [3.855, 9.937, 19.626], [4.054, 15.137, 19.697], [4.242, 9.218, 23.142], [6.976, 9.236, 23.349], [5.783, 11.58, 23.263], [4.64, 13.962, 23.094], [8.485, 11.573, 23.18], [7.347, 13.918, 23.299], [6.156, 16.336, 23.287], [5.016, 18.701, 23.196], [8.855, 16.324, 23.097], [7.715, 18.682, 23.27], [6.525, 21.021, 23.342], [5.409, 6.86, 23.282], [9.246, 21.062, 23.133], [8.084, 6.892, 23.275], [4.041, 7.694, 25.372], [6.752, 7.669, 25.41], [5.586, 10.041, 25.388], [4.412, 12.42, 25.329], [8.365, 10.059, 25.358], [7.14, 12.376, 25.385], [5.973, 14.743, 25.37], [4.778, 17.117, 25.343], [8.736, 14.79, 25.323], [7.536, 17.11, 25.368], [6.355, 19.447, 25.394], [5.16, 21.817, 25.38], [9.096, 19.506, 25.345], [7.916, 21.838, 25.389], [3.858, 6.117, 27.508], [6.575, 6.117, 27.508], [5.411, 8.476, 27.508], [4.246, 10.834, 27.508], [8.128, 8.476, 27.508], [6.963, 10.834, 27.508], [5.799, 13.193, 27.508], [4.634, 15.552, 27.508], [8.516, 13.193, 27.508], [7.352, 15.552, 27.508], [6.187, 17.911, 27.508], [5.022, 20.27, 27.508], [8.904, 17.911, 27.508], [7.74, 20.27, 27.508], [4.117, 9.262, 29.696], [6.834, 9.262, 29.696], [5.67, 11.621, 29.696], [4.505, 13.98, 29.696], [8.387, 11.621, 29.696], [7.222, 13.98, 29.696], [6.058, 16.338, 29.696], [4.893, 18.697, 29.696], [8.775, 16.338, 29.696], [7.61, 18.697, 29.696], [6.446, 21.056, 29.696], [5.281, 6.903, 29.696], [9.163, 21.056, 29.696], [7.999, 6.903, 29.696]]}, "structure_relaxed_by_DFT": {"cell_angstrom": [[5.435, 0.0, 0.0], [0.0, 16.511, 0.0], [0.0, 0.0, 35.196]], "elements": ["Ta", "Ta", "Ta", "O", "O", "O", "O", "O", "O", "Na", "Na", "Na", "Na", "Na", "Na", "O", "O", "O", "O", "O", "O", "O", "O", "O", "O", "O", "O", "Ta", "Ta", "Ta", "Ta", "Ta", "Ta", "O", "O", "O", "O", "O", "O", "Na", "Na", "Na", "Na", "Na", "Na", "O", "O", "O", "O", "O", "O", "O", "O", "O", "O", "O", "O", "Ta", "Ta", "Ta", "Ta", "Ta", "Ta", "O", "O", "O", "O", "O", "O", "Na", "Na", "Na", "Na", "Na", "Na", "O", "O", "O", "O", "O", "O", "O", "O", "O", "O", "O", "O", "Ta", "Ta", "Ta", "Ta", "Ta", "Ta", "O", "O", "O", "O", "O", "O", "Na", "Na", "Na", "Na", "Na", "Na", "O", "O", "O", "O", "O", "O", "O", "O", "O", "O", "O", "O", "Ta", "Ta", "Ta", "Rh", "Rh", "Rh", "Rh", "Rh", "Rh", "Rh", "Rh", "Rh", "Rh", "Rh", "Rh", "Rh", "Rh", "Rh", "Rh", "Rh", "Rh", "Rh", "Rh", "Rh", "Rh", "Rh", "Rh", "Rh", "Rh", "Rh", "Rh", "Rh", "Rh", "Rh", "Rh", "Rh", "Rh", "Rh", "Rh", "Rh", "Rh", "Rh", "Rh", "Rh", "Rh", "Rh", "Rh", "Rh", "Rh", "Rh", "Rh", "Rh", "Rh", "Rh", "Rh", "Rh", "Rh", "Rh", "Rh"], "positions_angstrom": [[1.242, 15.036, 6.962], [1.242, 4.029, 6.962], [1.242, 9.533, 6.962], [2.192, 16.16, 5.887], [2.192, 5.152, 5.887], [2.192, 10.656, 5.887], [0.294, 2.871, 5.948], [0.294, 8.375, 5.948], [0.294, 13.879, 5.948], [3.816, 6.709, 6.636], [3.816, 12.213, 6.636], [3.816, 1.205, 6.636], [3.951, 3.98, 5.5], [3.951, 9.484, 5.5], [3.951, 14.988, 5.5], [5.234, 16.283, 7.498], [5.234, 5.275, 7.498], [5.234, 10.779, 7.498], [2.85, 2.97, 7.484], [2.85, 8.474, 7.484], [2.85, 13.977, 7.484], [1.143, 3.884, 9.1], [1.143, 9.388, 9.1], [1.143, 14.891, 9.1], [1.625, 1.133, 9.268], [1.625, 6.637, 9.268], [1.625, 12.141, 9.268], [0.058, 0.085, 9.435], [0.058, 5.589, 9.435], [0.058, 11.093, 9.435], [2.795, 2.81, 9.454], [2.795, 8.314, 9.454], [2.795, 13.818, 9.454], [4.304, 1.579, 9.598], [4.304, 7.083, 9.598], [4.304, 12.587, 9.598], [3.91, 4.309, 9.819], [3.91, 9.813, 9.819], [3.91, 15.317, 9.819], [2.743, 0.162, 11.366], [2.743, 5.666, 11.366], [2.743, 11.17, 11.366], [5.417, 2.945, 11.358], [5.417, 8.448, 11.358], [5.417, 13.952, 11.358], [0.402, 5.394, 11.372], [0.402, 10.897, 11.372], [0.402, 16.401, 11.372], [2.32, 2.685, 11.369], [2.32, 8.188, 11.369], [2.32, 13.692, 11.369], [3.858, 4.342, 13.015], [3.858, 9.846, 13.015], [3.858, 15.35, 13.015], [4.294, 1.59, 13.015], [4.294, 7.094, 13.015], [4.294, 12.598, 13.015], [2.717, 2.752, 13.304], [2.717, 8.256, 13.304], [2.717, 13.76, 13.304], [0.0, 0.0, 13.304], [0.0, 5.504, 13.304], [0.0, 11.008, 13.304], [1.571, 1.169, 13.622], [1.574, 6.672, 13.623], [1.575, 12.17, 13.62], [1.147, 3.919, 13.595], [1.144, 9.418, 13.592], [1.146, 14.922, 13.577], [2.682, 5.33, 15.238], [2.689, 10.848, 15.25], [2.682, 16.33, 15.235], [-0.01, 2.663, 15.248], [-0.005, 8.154, 15.228], [-0.016, 13.691, 15.225], [5.044, 0.019, 15.252], [5.033, 5.551, 15.251], [5.04, 11.06, 15.246], [3.13, 2.855, 15.236], [3.129, 8.385, 15.251], [3.113, 13.876, 15.248], [1.216, 3.955, 16.843], [1.149, 9.439, 16.856], [1.187, 14.942, 16.812], [1.624, 1.132, 16.967], [1.607, 6.671, 16.936], [1.619, 12.154, 17.0], [0.007, 16.569, 17.19], [0.003, 5.592, 17.187], [-0.001, 11.093, 17.162], [2.656, 2.734, 17.135], [2.651, 8.263, 17.158], [2.658, 13.763, 17.173], [4.369, 1.622, 17.345], [4.332, 7.137, 17.388], [4.356, 12.67, 17.35], [3.943, 4.287, 17.5], [3.809, 9.935, 17.487], [3.878, 15.367, 17.551], [1.346, 15.099, 20.811], [1.485, 4.371, 20.662], [1.211, 9.269, 20.654], [1.583, 1.268, 20.298], [-1.345, 6.867, 20.309], [1.086, 12.442, 20.298], [0.146, 5.276, 19.124], [0.095, 10.805, 19.132], [0.208, 16.199, 19.14], [2.631, 2.849, 19.113], [2.618, 8.434, 19.125], [2.526, 13.984, 19.145], [3.599, 4.784, 20.967], [2.777, 11.102, 20.458], [3.22, 16.294, 20.794], [5.362, 2.645, 20.376], [4.528, 8.939, 21.0], [4.895, 13.957, 20.787], [4.279, 3.809, 19.572], [3.838, 9.948, 19.615], [4.055, 15.136, 19.672], [4.253, 9.204, 23.138], [6.981, 9.238, 23.323], [5.791, 11.579, 23.248], [4.63, 13.95, 23.078], [8.482, 11.569, 23.155], [7.346, 13.924, 23.277], [6.158, 16.338, 23.269], [5.004, 18.694, 23.17], [8.847, 16.317, 23.08], [7.708, 18.686, 23.251], [6.519, 21.021, 23.317], [5.412, 6.853, 23.263], [9.226, 21.056, 23.126], [8.089, 6.898, 23.254], [4.045, 7.68, 25.357], [6.759, 7.666, 25.395], [5.593, 10.034, 25.365], [4.427, 12.402, 25.32], [8.361, 10.045, 25.348], [7.156, 12.38, 25.369], [5.984, 14.743, 25.348], [4.795, 17.106, 25.332], [8.737, 14.772, 25.311], [7.542, 17.103, 25.354], [6.364, 19.447, 25.377], [5.173, 21.815, 25.368], [9.104, 19.489, 25.328], [7.922, 21.827, 25.371], [3.861, 6.106, 27.477], [6.578, 6.106, 27.477], [5.414, 8.465, 27.477], [4.249, 10.824, 27.477], [8.131, 8.465, 27.477], [6.966, 10.824, 27.477], [5.802, 13.182, 27.477], [4.637, 15.541, 27.477], [8.519, 13.182, 27.477], [7.354, 15.541, 27.477], [6.19, 17.9, 27.477], [5.025, 20.259, 27.477], [8.907, 17.9, 27.477], [7.743, 20.259, 27.477], [4.12, 9.251, 29.664], [6.837, 9.251, 29.664], [5.672, 11.61, 29.664], [4.508, 13.969, 29.664], [8.39, 11.61, 29.664], [7.225, 13.969, 29.664], [6.061, 16.327, 29.664], [4.896, 18.686, 29.664], [8.778, 16.327, 29.664], [7.613, 18.686, 29.664], [6.449, 21.045, 29.664], [5.284, 6.892, 29.664], [9.166, 21.045, 29.664], [8.002, 6.892, 29.664]]}, "notes_on_the_results": {"warnings": ["The film wasn't laid on the reconstruction whose surface energy is given, but on a costlier one. On the lower one its height, its structure and any barrier could differ a good deal."], "why_null": "Values of work_of_adhesion_J_per_m2, work_to_part_J_per_m2, work_to_part_before_sides_relax_J_per_m2, work_to_part_by_PET_MAD_J_per_m2, given_back_as_sides_relax_J_per_m2, contact_angle_degrees, electron_barrier_with_HSE06_edges_eV and barrier_range_over_the_middle_atoms_eV that aren't known to be sound are left out."}, "run_times": ["search of a film's placings with PET-MAD (176 atoms): 353 s on 16 vCPUs (AMD EPYC).", "r²SCAN+rVV10 relaxation of a slab, 5 runs (56 to 176 atoms): 36 to 680 s each on 16 vCPUs (AMD EPYC, Intel Xeon).", "r²SCAN+rVV10 levels of a slab (176 atoms): 206 s on 16 vCPUs (AMD EPYC)."]}